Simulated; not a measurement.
{"formula": "TiTcRhSn", "space_group": "F-43m", "property": "band gap", "method": {"name": "HSE06, without phonons or spin–orbit coupling, but for the values that name the coupling", "program": "dft", "known_error": "In our tests on 13 compounds of Ru, Rh or Os without moments, to which it gave under 2.3 eV, HSE06's gap was always wider than the measured one, by 0.35 eV on average."}, "notes": ["The change that spin–orbit coupling makes to the gap is from HSE06 made self-consistent with it."], "caution": "The crystal's structure or ground state is in some doubt; see the notes after the results.", "structure": {"cell": {"a": 6.291}, "sites": [["Ti", "4a", 0, 0, 0], ["Tc", "4c", 0.25, 0.25, 0.25], ["Rh", "4d", 0.75, 0.75, 0.75], ["Sn", "4b", 0.5, 0.5, 0.5]], "relaxed_in": "r²SCAN", "starting_structure": "a calculated one from the Open Quantum Materials Database"}, "values": {"band_gap_eV": 0.43, "gap_type": "indirect", "valence_top_at": "Γ", "conduction_bottom_at": "X", "least_direct_gap_eV": 0.51, "least_direct_gap_at": "Γ", "band_gap_with_spin_orbit_eV": 0.43, "least_direct_gap_with_spin_orbit_eV": 0.51}, "ground_state": {"method": "r²SCAN", "program": "dft", "energy_above_hull_meV_per_atom": 0, "band_gap_eV": 0.0, "band_gap_with_spin_orbit_eV": 0.0, "magnetic_order": "none"}, "notes_on_the_results": {"notes": ["The remaining notes are on the crystal's structure and ground state.", "The ground state's bands, in r²SCAN, touch or overlap only slightly, and that functional can close a real gap."]}, "run_times": {"this_property": ["HSE06 single point with band energies, 2 runs (4 atoms, 6×6×6 k-mesh, bands at 2 k-points): 12 to 13 s each on 16 vCPUs (Intel Xeon).", "HSE06+SOC single point (4 atoms, 6×6×6 k-mesh): 1.8 min on 16 vCPUs (Intel Xeon).", "HSE06+SOC single point with band energies (4 atoms, 6×6×6 k-mesh, bands at 2 k-points): 2.7 min on 16 vCPUs (Intel Xeon).", "Together these used 78 vCPU-minutes."]}}